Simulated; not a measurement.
{"formula": "Rb3LaU2S6", "space_group": "C2/m", "property": "effective masses", "method": {"name": "r²SCAN+rVV10 without spin–orbit coupling or phonons, as the bare bands' conductivity masses, averaged over each edge's carriers at 300 K", "program": "The DFT code and BoltzTraP2 26.3.1", "known_error": "Our tests don't cover masses that fail their checks, or that are from a gap under 0.1 eV."}, "notes": ["Values are capped at 50 mₑ. A heavier mass is only rough, and the interpolation's noise can make it far too light.", "In reality an actinide's 5f bands are much changed by spin–orbit coupling and by correlation, which are left out, so the figures for any edge that is made of them are only a rough guide.", "The remaining notes are on the crystal's structure and ground state.", "A partly filled 5f shell has several states in r²SCAN, and a calculation can end in one that is up to 0.1 eV per atom above the lowest, with another gap and another ranking of the magnetic orders.", "The ground state's moments on uranium are the spins alone, without the orbital moments that spin–orbit coupling brings. The real moments on uranium, and their order, may be quite different, or they may vanish.", "r²SCAN puts the filled 5f levels of uranium too high and the empty ones too low, so the real gap may be much wider than r²SCAN's.", "r²SCAN+rVV10 can choose the wrong magnetic order, or give one to a crystal that really has none."], "caution": "Some of these results are doubtful; see the notes after them.", "values": {"electron_mass_mₑ": null, "hole_mass_mₑ": null}, "structure": {"cell": {"a": 7.286, "b": 12.64, "c": 7.991, "beta": 107.79}, "sites": [["Rb", "2a", 0, 0, 0], ["Rb", "4g", 0, 0.335, 0], ["La", "2d", 0, 0.5, 0.5], ["U", "4h", 0, 0.1668, 0.5], ["S", "4i", 0.2251, 0, 0.698], ["S", "8j", 0.2365, 0.3298, 0.6994]], "relaxed_in": "r²SCAN+rVV10", "starting_structure": "a calculated one from the Alexandria database"}, "ground_state": {"method": "r²SCAN+rVV10", "program": "dft", "energy_above_hull_meV_per_atom": 0, "magnetic_order": "ferromagnetic"}, "notes_on_the_results": {"notes": ["Carrier masses, by BoltzTraP2 on the DFT code's bands in r²SCAN+rVV10 without spin–orbit coupling, whose gap is 0.06 eV. They are averaged over the carriers in all of a band edge's valleys at 300 K, with one relaxation time. Below, k is in the reciprocal axes of the conventional cell. The figures in these notes are only a guide, and aren't given as values.", "Electrons, whose edge lies at the zone-boundary point k = (0.5, 0.5, −0.5): 0.30 mₑ at 3° from a, 0.42 along b and 0.72 at 3° from the normal to the ab plane, with a harmonic mean of 0.42. Their density-of-states mass, that of one band with both spins which would hold as many carriers as all their valleys do, is 0.62 mₑ. At the edge's own wavevector, the next band of its spin lies 0.76 eV higher. Among the states within 0.1 eV of the edge, that vertical distance falls to about 0.42 eV. The other spin's edge lies about 0.30 eV higher.", "Holes, whose edge lies at Γ: 3.39 mₑ along a, 7.60 along b and 63 normal to the ab plane, with a harmonic mean of 6.78. Their density-of-states mass, that of one band with both spins which would hold as many carriers as all their valleys do, is 5.65 mₑ. At the edge's own wavevector, the next band of its spin lies 0.19 eV lower. Among the states within 0.1 eV of the edge, that vertical distance falls to about 0.01 eV. The other spin's edge lies about 2.79 eV lower.", "With a gap under 0.1 eV the masses are unsure, since a slight error in the levels could close it, or change a light mass greatly."]}, "run_times": {"this_property": ["r²SCAN+rVV10 single point with band energies, 6 runs (12 atoms, 384 k-points, spin-polarised): from 15 min (bands at 53 k-points) to 22 min (bands at 320 k-points) on 16 vCPUs (Intel Xeon), summing to 1.8 h.", "BoltzTraP2, band interpolation and Boltzmann transport (12 atoms, 10 bands, 780 irreducible k-points): 50 s on 4 vCPUs (AMD EPYC).", "Together these used 29 vCPU-hours."]}}